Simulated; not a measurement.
{"material": "amorphous Nb₀.₇B₀.₃O₂.₂ on Si", "family": "amorphous insulators on silicon, germanium and other cubic channels", "design": {"channel": "Si", "host": "Nb", "guest": "B", "share": 0.3, "nitrogen": 0}, "what": "one periodic stack of amorphous Nb₀.₇B₀.₃O₂.₂ and Si(001), with two interfaces", "formula": "Nb25B11O95Si88", "method": "A stack is periodic, with two abrupt interfaces on Si(001), and has no native oxide, interlayer, hydrogen or fixed charge. The insulator has just enough extra anions to take the electrons of the faces' cut bonds. The insulator was melted and quenched between the faces by the learned potential PET-MAD, with every mass set to 25 u, under restraints that keep the channel whole, its back bonds free of anions, the anions apart and the film unpolarised. Then r²SCAN relaxed it for up to about eight steps at one k-point, with the channel's inner planes held, and lined up the two sides by the potentials at their atoms. The insulator's edges are medians over 6 cells of the glass alone, which PET-MAD quenched and r²SCAN relaxed. They are from PBE0 with 1/ε∞ of exact exchange, in one snapshot of PET-MAD's zero-point and 300 K vibrations. The channel's edges are HSE06's at r²SCAN's lattice, with the valence edge raised as spin–orbit coupling raises r²SCAN's. The code is our DFT code, but for the channel's lattice and spin–orbit shift and the glass's ε∞, which are VASP's.", "check_against_measurements": {"summary": "This method failed its check, against internal photoemission from one group on 12 channels and photoemission from seven groups on silicon. Between channels, a change in the insulator's conduction edge over the channel's valence edge was 0.68 eV off (root mean square), where 0.5 was allowed and predicting no change gives 0.70. A change of insulator was 0.69 eV off for electrons, against 0.64, and 0.87 for holes, against 0.92. Without silica, both were about twice as far off as predicting no change. Against internal photoemission, the conduction edges of insulators other than silica lay 0.5 eV too low on silicon, on average, and 0.5 eV too high on germanium. Barriers for holes were 0.7 eV too high on average, and Al₂O₃'s and HfO₂'s on silicon 0.9 to 2.3 eV too high. Nine of the alloy channels weren't compared, SiGe among them. The channel's gap, which the barrier for electrons subtracts, is unchecked, as are the density, the permittivity and the bonds.", "properties": {}}, "caveats": ["The potential feels no long-range field, and it sets where the ions near the interface end up, and so the interface's dipole. Melting eight pairs again in r²SCAN moved their mean barriers by up to 0.7 eV, and the standard errors leave that out.", "A stack has a gap if r²SCAN gives it over 0.3 eV at its one k-point. The others are averaged in, and the mean is unsound if they are the majority.", "By our own rule, a cell is partly crystallised if its cations' strongest Bragg peak is over half a perfect crystal's. Glassy ones have 0.15 to 0.4 of it, and some lie between.", "The hybrid's gaps of these glasses can miss those of real films by about 2 eV either way. Silica's is 9.9 eV against a measured 8.9 (Afanas'ev and Stesmans, 2000)."], "this_stack": {"electron_barrier_ev": 0.366, "hole_barrier_ev": 3.968, "r2scan_gap_at_one_k_point_ev": 0.483}, "mean_of_all_stacks": {"electron_barrier_ev": null, "hole_barrier_ev": null, "percent_with_a_gap": 40.0}, "partly_crystallised": false, "strongest_bragg_peak_of_the_cations": 0.201, "mean_atom_of_the_channel_faces": {"bonds_to_insulator_anions": 2.062, "bonds_to_insulator_cations": 0.0, "bonds_along_the_face": 0.0, "share_with_under_four_bonds": 0.0}, "largest_force_left_ev_angstrom": 0.139, "quench_ps": 13.8, "structure_from_learned_potential": {"lattice_angstrom": [[10.88, 0.0, 0.0], [0.0, 10.88, 0.0], [0.0, 0.0, 36.302]], "sites_fractional": [["Si", 0.0191, 0.0267, 0.3767], ["Si", 0.1932, 0.252, 0.3962], ["Si", 0.9717, 0.4808, 0.3707], ["Si", 0.2757, 0.7784, 0.3764], ["Si", 0.475, 0.9873, 0.3767], ["Si", 0.7656, 0.2834, 0.3767], ["Si", 0.5245, 0.5097, 0.3764], ["Si", 0.719, 0.7233, 0.3765], ["Si", 0.1283, 0.3668, 0.3415], ["Si", 0.3826, 0.1132, 0.3328], ["Si", 0.1245, 0.8783, 0.3396], ["Si", 0.3764, 0.623, 0.3411], ["Si", 0.6296, 0.3802, 0.3352], ["Si", 0.8716, 0.1306, 0.3406], ["Si", 0.62, 0.8764, 0.3402], ["Si", 0.8659, 0.6275, 0.3365], ["Si", 0.0006, 0.2486, 0.3013], ["Si", 0.2455, 0.9985, 0.2991], ["Si", 0.0001, 0.7517, 0.3012], ["Si", 0.2501, 0.4982, 0.3027], ["Si", 0.5012, 0.2519, 0.2999], ["Si", 0.7493, 0.0005, 0.3023], ["Si", 0.4986, 0.749, 0.3012], ["Si", 0.7503, 0.5021, 0.2977], ["Si", 0.125, 0.125, 0.2622], ["Si", 0.375, 0.375, 0.2622], ["Si", 0.125, 0.625, 0.2622], ["Si", 0.375, 0.875, 0.2622], ["Si", 0.625, 0.125, 0.2622], ["Si", 0.875, 0.375, 0.2622], ["Si", 0.625, 0.625, 0.2622], ["Si", 0.875, 0.875, 0.2622], ["Si", 0.0, 0.0, 0.2248], ["Si", 0.25, 0.25, 0.2248], ["Si", 0.0, 0.5, 0.2248], ["Si", 0.25, 0.75, 0.2248], ["Si", 0.5, 0.0, 0.2248], ["Si", 0.75, 0.25, 0.2248], ["Si", 0.5, 0.5, 0.2248], ["Si", 0.75, 0.75, 0.2248], ["Si", 0.125, 0.375, 0.1873], ["Si", 0.375, 0.125, 0.1873], ["Si", 0.125, 0.875, 0.1873], ["Si", 0.375, 0.625, 0.1873], ["Si", 0.625, 0.375, 0.1873], ["Si", 0.875, 0.125, 0.1873], ["Si", 0.625, 0.875, 0.1873], ["Si", 0.875, 0.625, 0.1873], ["Si", 0.0, 0.25, 0.1498], ["Si", 0.25, 0.0, 0.1498], ["Si", 0.0, 0.75, 0.1498], ["Si", 0.25, 0.5, 0.1498], ["Si", 0.5, 0.25, 0.1498], ["Si", 0.75, 0.0, 0.1498], ["Si", 0.5, 0.75, 0.1498], ["Si", 0.75, 0.5, 0.1498], ["Si", 0.125, 0.125, 0.1124], ["Si", 0.375, 0.375, 0.1124], ["Si", 0.125, 0.625, 0.1124], ["Si", 0.375, 0.875, 0.1124], ["Si", 0.625, 0.125, 0.1124], ["Si", 0.875, 0.375, 0.1124], ["Si", 0.625, 0.625, 0.1124], ["Si", 0.875, 0.875, 0.1124], ["Si", 0.0034, 0.9982, 0.0749], ["Si", 0.2489, 0.2478, 0.0749], ["Si", 0.0005, 0.5013, 0.0756], ["Si", 0.2498, 0.7476, 0.0755], ["Si", 0.4986, 0.0038, 0.0746], ["Si", 0.749, 0.2463, 0.0752], ["Si", 0.5016, 0.5, 0.0748], ["Si", 0.7481, 0.7482, 0.0748], ["Si", 0.1259, 0.3774, 0.039], ["Si", 0.3681, 0.1209, 0.036], ["Si", 0.1264, 0.8688, 0.0375], ["Si", 0.3742, 0.6251, 0.0381], ["Si", 0.6221, 0.3684, 0.0379], ["Si", 0.8753, 0.1212, 0.0385], ["Si", 0.6233, 0.877, 0.0385], ["Si", 0.8711, 0.6179, 0.0379], ["Si", 0.9847, 0.2662, 0.0038], ["Si", 0.2697, 0.9685, 0.9986], ["Si", 0.9779, 0.7621, 0.0023], ["Si", 0.2657, 0.4841, 0.0008], ["Si", 0.4697, 0.2717, 0.001], ["Si", 0.7723, 0.974, 0.0015], ["Si", 0.483, 0.7681, 0.0022], ["Si", 0.7714, 0.4662, 0.0015], ["O", 0.4454, 0.9452, 0.5865], ["Nb", 0.8828, 0.8606, 0.4471], ["Nb", 0.9657, 0.287, 0.6225], ["O", 0.2156, 0.7321, 0.4158], ["Nb", 0.1081, 0.6361, 0.4444], ["Nb", 0.5364, 0.2429, 0.9097], ["O", 0.0799, 0.229, 0.6613], ["O", 0.6776, 0.3009, 0.7521], ["O", 0.721, 0.2201, 0.9127], ["B", 0.3698, 0.7109, 0.9077], ["O", 0.4278, 0.9966, 0.8475], ["O", 0.9326, 0.7536, 0.7367], ["O", 0.7271, 0.0179, 0.9615], ["O", 0.9945, 0.5049, 0.4749], ["O", 0.1429, 0.283, 0.7472], ["O", 0.1987, 0.5041, 0.7769], ["O", 0.5062, 0.5544, 0.7295], ["O", 0.0268, 0.9725, 0.8303], ["O", 0.3716, 0.3816, 0.9913], ["Nb", 0.5935, 0.5812, 0.9297], ["B", 0.1252, 0.0266, 0.8475], ["O", 0.2153, 0.1218, 0.5606], ["Nb", 0.516, 0.3896, 0.7334], ["Nb", 0.1126, 0.392, 0.4794], ["O", 0.7272, 0.9284, 0.8705], ["O", 0.9619, 0.1821, 0.5847], ["O", 0.7449, 0.3296, 0.8253], ["O", 0.6736, 0.6663, 0.8977], ["O", 0.0339, 0.5617, 0.4044], ["O", 0.6197, 0.6194, 0.3893], ["O", 0.0695, 0.2377, 0.8976], ["O", 0.7134, 0.0759, 0.8057], ["O", 0.8752, 0.3813, 0.3889], ["O", 0.4183, 0.6038, 0.9164], ["Nb", 0.6798, 0.704, 0.8104], ["O", 0.2637, 0.1428, 0.7146], ["Nb", 0.0863, 0.0904, 0.9282], ["O", 0.8121, 0.8101, 0.8139], ["O", 0.575, 0.0426, 0.9071], ["O", 0.3425, 0.3424, 0.8275], ["Nb", 0.3229, 0.0631, 0.5958], ["O", 0.2434, 0.7213, 0.903], ["O", 0.624, 0.2829, 0.6172], ["O", 0.4327, 0.1882, 0.6062], ["B", 0.7917, 0.3446, 0.739], ["O", 0.8952, 0.3315, 0.759], ["O", 0.5549, 0.4098, 0.9104], ["B", 0.2542, 0.2556, 0.7332], ["O", 0.0246, 0.7108, 0.9627], ["O", 0.3771, 0.8807, 0.3896], ["O", 0.0132, 0.7599, 0.4674], ["O", 0.1333, 0.308, 0.435], ["O", 0.0507, 0.3571, 0.8229], ["O", 0.3366, 0.234, 0.4036], ["O", 0.1256, 0.1202, 0.3913], ["Nb", 0.2711, 0.6554, 0.7912], ["Nb", 0.1128, 0.2684, 0.5524], ["O", 0.7198, 0.5443, 0.8242], ["Nb", 0.1528, 0.091, 0.6793], ["O", 0.0528, 0.205, 0.9692], ["O", 0.2229, 0.7358, 0.8368], ["O", 0.7145, 0.5116, 0.9632], ["O", 0.9724, 0.5637, 0.7655], ["B", 0.5621, 0.1821, 0.6083], ["Nb", 0.507, 0.2462, 0.4248], ["O", 0.4909, 0.2452, 0.4716], ["O", 0.5158, 0.3939, 0.7906], ["O", 0.1232, 0.7254, 0.7666], ["B", 0.1697, 0.7246, 0.8705], ["O", 0.7917, 0.4, 0.7052], ["O", 0.6166, 0.0684, 0.6051], ["O", 0.5202, 0.0677, 0.411], ["O", 0.9363, 0.0198, 0.9301], ["Nb", 0.0295, 0.389, 0.8774], ["O", 0.5984, 0.864, 0.627], ["Nb", 0.7636, 0.058, 0.91], ["O", 0.2209, 0.5344, 0.4684], ["B", 0.7795, 0.4413, 0.8378], ["B", 0.0138, 0.6784, 0.7569], ["O", 0.6137, 0.7082, 0.7636], ["Nb", 0.591, 0.8876, 0.6805], ["Nb", 0.7276, 0.3326, 0.6589], ["O", 0.3774, 0.8679, 0.9889], ["O", 0.4912, 0.4245, 0.4112], ["O", 0.2051, 0.539, 0.9635], ["O", 0.8077, 0.9281, 0.483], ["O", 0.776, 0.7717, 0.4157], ["O", 0.8778, 0.3648, 0.9929], ["O", 0.5148, 0.2188, 0.9616], ["O", 0.8747, 0.8668, 0.9955], ["O", 0.3912, 0.7165, 0.7594], ["O", 0.5211, 0.7592, 0.7065], ["Nb", 0.5357, 0.9091, 0.8738], ["O", 0.2053, 0.1049, 0.8298], ["O", 0.8328, 0.2037, 0.6579], ["Nb", 0.8501, 0.9852, 0.8279], ["O", 0.7479, 0.9289, 0.7037], ["O", 0.9583, 0.9742, 0.415], ["O", 0.1442, 0.0068, 0.8845], ["O", 0.0526, 0.7011, 0.8812], ["O", 0.2338, 0.0181, 0.6384], ["O", 0.5577, 0.7772, 0.837], ["Nb", 0.0506, 0.4049, 0.7751], ["Nb", 0.9004, 0.9176, 0.7272], ["O", 0.0131, 0.2734, 0.5118], ["O", 0.4368, 0.8178, 0.9054], ["O", 0.8661, 0.1014, 0.8652], ["O", 0.0332, 0.9865, 0.6984], ["O", 0.1628, 0.4855, 0.8844], ["O", 0.391, 0.5519, 0.8163], ["O", 0.4954, 0.0122, 0.6848], ["O", 0.3727, 0.2018, 0.8917], ["O", 0.9785, 0.4786, 0.9248], ["O", 0.0937, 0.3706, 0.5957], ["O", 0.8712, 0.4537, 0.8624], ["O", 0.5685, 0.3379, 0.6869], ["B", 0.5055, 0.6876, 0.74], ["O", 0.2047, 0.0133, 0.9604], ["Nb", 0.3661, 0.1718, 0.8385], ["Nb", 0.6243, 0.2227, 0.8046], ["Nb", 0.0914, 0.6012, 0.9265], ["O", 0.463, 0.1583, 0.7929], ["O", 0.6858, 0.2505, 0.4127], ["O", 0.8961, 0.9953, 0.7699], ["O", 0.3535, 0.3302, 0.7342], ["B", 0.4147, 0.4304, 0.8117], ["O", 0.2148, 0.3714, 0.5262], ["B", 0.5588, 0.956, 0.605], ["O", 0.5553, 0.2202, 0.8528], ["O", 0.8438, 0.4153, 0.6277], ["O", 0.5553, 0.7, 0.9697]]}, "structure_after_r2scan": {"lattice_angstrom": [[10.88, 0.0, 0.0], [0.0, 10.88, 0.0], [0.0, 0.0, 36.302]], "sites_fractional": [["Si", 0.0199, 0.0204, 0.3742], ["Si", 0.2, 0.2483, 0.3847], ["Si", 0.9717, 0.479, 0.3687], ["Si", 0.2744, 0.7742, 0.3746], ["Si", 0.4812, 0.9744, 0.3727], ["Si", 0.7665, 0.2828, 0.3748], ["Si", 0.521, 0.5068, 0.3718], ["Si", 0.7206, 0.7132, 0.3754], ["Si", 0.1207, 0.3704, 0.3368], ["Si", 0.3859, 0.1208, 0.3363], ["Si", 0.1261, 0.8758, 0.3381], ["Si", 0.3737, 0.622, 0.3392], ["Si", 0.632, 0.3786, 0.3331], ["Si", 0.8694, 0.1261, 0.3403], ["Si", 0.627, 0.8666, 0.339], ["Si", 0.8674, 0.6255, 0.3355], ["Si", 0.9953, 0.2449, 0.2998], ["Si", 0.2478, 0.0033, 0.3], ["Si", 0.0001, 0.7511, 0.3003], ["Si", 0.2494, 0.4988, 0.3008], ["Si", 0.5024, 0.2508, 0.2988], ["Si", 0.749, 0.9981, 0.3014], ["Si", 0.4983, 0.747, 0.3002], ["Si", 0.752, 0.5025, 0.2966], ["Si", 0.125, 0.125, 0.2622], ["Si", 0.375, 0.375, 0.2622], ["Si", 0.125, 0.625, 0.2622], ["Si", 0.375, 0.875, 0.2622], ["Si", 0.625, 0.125, 0.2622], ["Si", 0.875, 0.375, 0.2622], ["Si", 0.625, 0.625, 0.2622], ["Si", 0.875, 0.875, 0.2622], ["Si", 0.0, 0.0, 0.2248], ["Si", 0.25, 0.25, 0.2248], ["Si", 0.0, 0.5, 0.2248], ["Si", 0.25, 0.75, 0.2248], ["Si", 0.5, 0.0, 0.2248], ["Si", 0.75, 0.25, 0.2248], ["Si", 0.5, 0.5, 0.2248], ["Si", 0.75, 0.75, 0.2248], ["Si", 0.125, 0.375, 0.1873], ["Si", 0.375, 0.125, 0.1873], ["Si", 0.125, 0.875, 0.1873], ["Si", 0.375, 0.625, 0.1873], ["Si", 0.625, 0.375, 0.1873], ["Si", 0.875, 0.125, 0.1873], ["Si", 0.625, 0.875, 0.1873], ["Si", 0.875, 0.625, 0.1873], ["Si", 0.0, 0.25, 0.1498], ["Si", 0.25, 0.0, 0.1498], ["Si", 0.0, 0.75, 0.1498], ["Si", 0.25, 0.5, 0.1498], ["Si", 0.5, 0.25, 0.1498], ["Si", 0.75, 0.0, 0.1498], ["Si", 0.5, 0.75, 0.1498], ["Si", 0.75, 0.5, 0.1498], ["Si", 0.125, 0.125, 0.1124], ["Si", 0.375, 0.375, 0.1124], ["Si", 0.125, 0.625, 0.1124], ["Si", 0.375, 0.875, 0.1124], ["Si", 0.625, 0.125, 0.1124], ["Si", 0.875, 0.375, 0.1124], ["Si", 0.625, 0.625, 0.1124], ["Si", 0.875, 0.875, 0.1124], ["Si", 0.0041, 0.9983, 0.0748], ["Si", 0.2496, 0.2481, 0.0745], ["Si", 0.0016, 0.5012, 0.0755], ["Si", 0.2501, 0.7476, 0.0752], ["Si", 0.5, 0.004, 0.0747], ["Si", 0.7495, 0.2468, 0.0749], ["Si", 0.5023, 0.5001, 0.0747], ["Si", 0.7487, 0.749, 0.0747], ["Si", 0.1285, 0.3795, 0.0382], ["Si", 0.3723, 0.1235, 0.0355], ["Si", 0.1286, 0.871, 0.0368], ["Si", 0.3773, 0.6268, 0.0377], ["Si", 0.6251, 0.372, 0.0371], ["Si", 0.8786, 0.1236, 0.0381], ["Si", 0.6274, 0.881, 0.038], ["Si", 0.8733, 0.62, 0.0377], ["Si", 0.9866, 0.2696, 0.0033], ["Si", 0.2752, 0.97, 0.9991], ["Si", 0.9788, 0.7651, 0.0024], ["Si", 0.2707, 0.4855, 0.0004], ["Si", 0.4734, 0.2757, 0.0007], ["Si", 0.7781, 0.9777, 0.001], ["Si", 0.4864, 0.7718, 0.0028], ["Si", 0.7758, 0.4695, 0.001], ["O", 0.4722, 0.929, 0.5879], ["Nb", 0.8923, 0.8488, 0.4453], ["Nb", 0.9667, 0.2646, 0.6123], ["O", 0.2153, 0.7264, 0.4136], ["Nb", 0.1169, 0.6203, 0.4432], ["Nb", 0.5526, 0.254, 0.9101], ["O", 0.0719, 0.1857, 0.6493], ["O", 0.6952, 0.3147, 0.7515], ["O", 0.7354, 0.2304, 0.9123], ["B", 0.3775, 0.7219, 0.9093], ["O", 0.4542, 0.0056, 0.8463], ["O", 0.9464, 0.7576, 0.7403], ["O", 0.7383, 0.0264, 0.9606], ["O", 0.0238, 0.4701, 0.4666], ["O", 0.1657, 0.3019, 0.743], ["O", 0.2178, 0.5123, 0.7792], ["O", 0.5059, 0.5699, 0.7305], ["O", 0.044, 0.9812, 0.8319], ["O", 0.3739, 0.3825, 0.9888], ["Nb", 0.602, 0.5929, 0.9303], ["B", 0.145, 0.0336, 0.8485], ["O", 0.226, 0.1001, 0.554], ["Nb", 0.5336, 0.4063, 0.7325], ["Nb", 0.1535, 0.3686, 0.4737], ["O", 0.7444, 0.941, 0.8704], ["O", 0.9612, 0.1854, 0.5675], ["O", 0.7622, 0.3477, 0.8248], ["O", 0.6782, 0.6827, 0.8982], ["O", 0.0397, 0.5602, 0.4006], ["O", 0.6184, 0.6104, 0.3879], ["O", 0.0928, 0.2441, 0.897], ["O", 0.7356, 0.0939, 0.8028], ["O", 0.8755, 0.38, 0.3871], ["O", 0.4264, 0.6136, 0.9166], ["Nb", 0.6933, 0.7193, 0.8101], ["O", 0.2746, 0.1532, 0.7094], ["Nb", 0.1002, 0.0982, 0.9283], ["O", 0.822, 0.8307, 0.8109], ["O", 0.589, 0.0517, 0.9071], ["O", 0.3606, 0.3496, 0.827], ["Nb", 0.3396, 0.0425, 0.5895], ["O", 0.2499, 0.732, 0.9064], ["O", 0.6195, 0.2804, 0.6189], ["O", 0.4476, 0.1761, 0.5944], ["B", 0.8163, 0.3331, 0.7378], ["O", 0.9147, 0.334, 0.7606], ["O", 0.5654, 0.4207, 0.9095], ["B", 0.2731, 0.2643, 0.7277], ["O", 0.0252, 0.7118, 0.9624], ["O", 0.3788, 0.8744, 0.3869], ["O", 0.0159, 0.7405, 0.4662], ["O", 0.203, 0.3037, 0.4262], ["O", 0.076, 0.3532, 0.8226], ["O", 0.3449, 0.2089, 0.3746], ["O", 0.1251, 0.1202, 0.3863], ["Nb", 0.2848, 0.6647, 0.7949], ["Nb", 0.1277, 0.2428, 0.5462], ["O", 0.7399, 0.5618, 0.8237], ["Nb", 0.1694, 0.0794, 0.6745], ["O", 0.0538, 0.2102, 0.9678], ["O", 0.2394, 0.7482, 0.8402], ["O", 0.7241, 0.5201, 0.9622], ["O", 0.9914, 0.564, 0.7657], ["B", 0.5674, 0.1755, 0.6073], ["Nb", 0.5075, 0.2402, 0.4175], ["O", 0.4646, 0.2404, 0.4625], ["O", 0.5312, 0.4063, 0.7899], ["O", 0.1358, 0.7305, 0.7707], ["B", 0.1807, 0.7364, 0.8732], ["O", 0.8308, 0.3497, 0.7011], ["O", 0.6291, 0.0649, 0.6094], ["O", 0.5191, 0.0631, 0.4068], ["O", 0.9491, 0.025, 0.9273], ["Nb", 0.0502, 0.395, 0.8762], ["O", 0.6173, 0.863, 0.6331], ["Nb", 0.7793, 0.0671, 0.9098], ["O", 0.2427, 0.5322, 0.4651], ["B", 0.8023, 0.459, 0.8361], ["B", 0.0278, 0.6824, 0.7598], ["O", 0.6241, 0.7154, 0.764], ["Nb", 0.6088, 0.9007, 0.685], ["Nb", 0.7457, 0.3266, 0.6541], ["O", 0.3807, 0.8688, 0.9876], ["O", 0.4719, 0.4128, 0.4034], ["O", 0.2122, 0.5429, 0.9628], ["O", 0.8167, 0.9212, 0.48], ["O", 0.7805, 0.764, 0.4139], ["O", 0.8792, 0.3661, 0.9908], ["O", 0.5247, 0.2262, 0.9611], ["O", 0.8767, 0.8685, 0.9925], ["O", 0.4, 0.7321, 0.7629], ["O", 0.5233, 0.7781, 0.7096], ["Nb", 0.5521, 0.9166, 0.8755], ["O", 0.2276, 0.1073, 0.8296], ["O", 0.8329, 0.1859, 0.6455], ["Nb", 0.8693, 0.002, 0.8268], ["O", 0.7698, 0.9334, 0.7061], ["O", 0.9662, 0.9649, 0.4131], ["O", 0.1641, 0.0138, 0.8851], ["O", 0.0627, 0.7104, 0.8819], ["O", 0.2611, 0.0125, 0.6354], ["O", 0.5712, 0.7881, 0.8371], ["Nb", 0.0727, 0.4075, 0.7752], ["Nb", 0.9229, 0.9242, 0.7299], ["O", 0.0602, 0.2383, 0.4967], ["O", 0.442, 0.829, 0.9047], ["O", 0.8778, 0.1187, 0.8636], ["O", 0.0519, 0.9761, 0.6994], ["O", 0.1776, 0.4965, 0.8824], ["O", 0.4091, 0.561, 0.8181], ["O", 0.5236, 0.0332, 0.6864], ["O", 0.3914, 0.2081, 0.8906], ["O", 0.9914, 0.4793, 0.9232], ["O", 0.119, 0.3307, 0.5918], ["O", 0.9011, 0.473, 0.8577], ["O", 0.6014, 0.3802, 0.6866], ["B", 0.5108, 0.7019, 0.742], ["O", 0.2141, 0.0185, 0.9605], ["Nb", 0.386, 0.1789, 0.838], ["Nb", 0.6429, 0.238, 0.8046], ["Nb", 0.0985, 0.6078, 0.9272], ["O", 0.4834, 0.1698, 0.7924], ["O", 0.6849, 0.2536, 0.4116], ["O", 0.926, 0.0148, 0.7708], ["O", 0.3782, 0.3329, 0.7288], ["B", 0.4317, 0.4402, 0.8121], ["O", 0.2262, 0.3646, 0.523], ["B", 0.5753, 0.9504, 0.6092], ["O", 0.5754, 0.2319, 0.8526], ["O", 0.8602, 0.4062, 0.6228], ["O", 0.5618, 0.7095, 0.9693]]}, "definitions": "The barrier for holes is the channel's valence edge less the insulator's, and that for electrons is the insulator's conduction edge less the channel's. By our own rule, the glass's valence edge passes over one filled level for every 20 anions, which in oxides usually puts it 0.2 to 0.7 eV under the highest, and with nitrogen can put it further. Its conduction edge passes over up to as many empty levels that are spread over fewer than ten atoms.", "notes_on_the_results": {"why_null": "Most of this design's stacks have no gap, so charge can cross their interfaces and pin the line-up. The mean barriers are left null, as are those of each stack with no gap."}, "run_times": ["r²SCAN and HSE06 on the channel's crystal in our DFT code (8 atoms): 26 s on 16 vCPUs (Intel Xeon).", "melt, quench and vibrations of the glass with PET-MAD, 6 runs (109 atoms): 901 to 1,886 s each on 4 vCPUs (AMD EPYC, Intel Xeon).", "r²SCAN relaxation of the glass in our DFT code, 6 runs (109 atoms): 312 to 1,096 s each on 16 vCPUs (AMD EPYC, Intel Xeon).", "levels of the glass in our DFT code, once with HSE06 and twice with dielectric-dependent PBE0, 6 runs (109 atoms): 533 to 771 s each on 16 vCPUs (AMD EPYC, Intel Xeon).", "melt and quench of the insulator on the channel with PET-MAD, 10 runs (219 atoms): 747 to 1,270 s each on 16 vCPUs (AMD EPYC, Intel Xeon).", "r²SCAN relaxation of the stack in our DFT code, 10 runs (219 atoms): 192 to 514 s each on 16 vCPUs (Intel Xeon)."]}